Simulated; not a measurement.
{"formula": "La2IrIn", "space_group": "P4/mmm", "property": "electric field gradients and quadrupole couplings", "method": {"name": "r²SCAN", "program": "dft", "known_error": "These runs use's own PAW data, which differ from the ground state's."}, "notes": ["The gradients are for atoms at rest. Vzz is the tensor's principal value of largest size. A coupling is the size of eQVzz/h, for the isotope's tabulated quadrupole moment Q (Stone, IAEA, INDC(NDS)-0833, 2021).", "Spin–orbit coupling is left out, which can move the gradients at and beside Ir and In. In our tests it moved some heavy elements' by next to nothing, and Bi's in Bi₂Se₃ by over half."], "caution": "Some of these results are doubtful; see the notes after them.", "structure": {"cell": {"a": 3.593, "c": 8.427}, "sites": [["La", "2g", 0, 0, 0.2056], ["Ir", "1c", 0.5, 0.5, 0], ["In", "1d", 0.5, 0.5, 0.5]], "relaxed_in": "r²SCAN", "starting_structure": "a calculated one from the Alexandria database"}, "values": {"sites": {"La": {"Vzz_1e21_V_per_m2": -1.9, "asymmetry": 0.0, "isotope": "139La", "quadrupole_coupling_size_MHz": 9.46, "highest_NQR_line_MHz": 2.03}, "Ir": {"Vzz_1e21_V_per_m2": 7.16, "asymmetry": 0.0, "Vzz_axis": "along c", "isotope": "191Ir", "quadrupole_coupling_size_MHz": 141, "highest_NQR_line_MHz": 70.6}, "In": {"Vzz_1e21_V_per_m2": -12.2, "asymmetry": 0.0, "isotope": "115In", "quadrupole_coupling_size_MHz": 228, "highest_NQR_line_MHz": 38.0}}}, "ground_state": {"method": "r²SCAN", "program": "dft", "energy_above_hull_meV_per_atom": 107, "magnetic_order": "none"}, "notes_on_the_results": {"notes": ["By Löwdin's projections in the DFT code, Ir's d orbitals hold 8.10 electrons, and dxy + dx²−y² − (dxz + dyz)/2 − dz² is +0.01, with z along the axis of Vzz. These counts move charge from anions to cations, so they compare only between sites with like neighbours, and to about 0.03 electron. A positive imbalance makes Vzz more positive, but uneven p orbitals, which aren't counted, often outweigh it.", "The gradient at Ir is less sure than the known error says.", "At La and In, a coarser mesh of k-points may change the gradient by up to a quarter, or by 0.04 × 10²¹ V/m² where it is small.", "The remaining notes are on the crystal's structure and ground state.", "Another structure of this formula, one from Alexandria in space group Cmcm, lies 103 meV per atom below the crystal."]}, "run_times": {"this_property": ["r²SCAN single point with electric field gradients (4 atoms, 9,216 k-points): 58 s on 4 vCPUs (Intel Xeon).", "r²SCAN single point with electric field gradients on a coarser k-mesh as a check (4 atoms, 3,584 k-points): 95 s on 4 vCPUs (Intel Xeon).", "r²SCAN single point (4 atoms, 1,960 k-points): 17 s on 4 vCPUs (Intel Xeon).", "Together these used 11 vCPU-minutes."]}}